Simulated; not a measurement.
{"formula": "Ti6MoAl", "space_group": "R-3m", "property": "electric field gradients and quadrupole couplings", "method": {"name": "r²SCAN", "program": "dft", "known_error": "In our tests on 74 crystals, none a known magnet or with a U, 83 quadrupole couplings lay typically 10% from the measured ones, but small ones can be far off, and in four salts with nearly degenerate d orbitals Fe's Mössbauer splittings were mostly 1.6 to 3 times too large."}, "notes": ["The gradients are for atoms at rest. Vzz is the tensor's principal value of largest size. A coupling is the size of eQVzz/h, for the isotope's tabulated quadrupole moment Q (Stone, IAEA, INDC(NDS)-0833, 2021). A site's number counts its element's sites in the structure's order.", "The gradients are those of the magnetic state, whose order, uneven filling of the orbitals or slight distortion can give a site a gradient or an asymmetry that the structure's symmetry forbids. Where it makes a site's atoms differ, the largest is given. An NQR line leaves out the hyperfine field of that order, which would split it.", "The remaining notes are on the crystal's structure and ground state.", "r²SCAN can give a metal moments that are too large, or that the real one lacks, and can choose the wrong order."], "caution": "Some of these results are doubtful; see the notes after them.", "structure": {"cell": {"a": 4.583, "c": 22.28}, "sites": [["Ti", "6c", 0, 0, 0.1195], ["Ti", "6c", 0, 0, 0.2466], ["Ti", "6c", 0, 0, 0.369], ["Mo", "3a", 0, 0, 0], ["Al", "3b", 0, 0, 0.5]], "relaxed_in": "r²SCAN", "starting_structure": "a calculated one from the Alexandria database"}, "values": {"sites": {"Ti1": {"Vzz_1e21_V_per_m2": -1.42, "asymmetry": 0.0, "isotope": "49Ti", "quadrupole_coupling_size_MHz": 8.48, "highest_NQR_line_MHz": 1.82}, "Ti2": {"Vzz_1e21_V_per_m2": -0.02}, "Ti3": {"Vzz_1e21_V_per_m2": 2.46, "asymmetry": 0.0, "isotope": "49Ti", "quadrupole_coupling_size_MHz": 14.7, "highest_NQR_line_MHz": 3.15}, "Mo": {"Vzz_1e21_V_per_m2": 4.84, "asymmetry": 0.0, "isotope": "95Mo", "quadrupole_coupling_size_MHz": 2.57, "highest_NQR_line_MHz": 0.772}, "Al": {"Vzz_1e21_V_per_m2": -0.02}}}, "ground_state": {"method": "r²SCAN", "program": "dft", "energy_above_hull_meV_per_atom": 44, "magnetic_order": "antiferromagnetic"}, "notes_on_the_results": {"notes": ["By Löwdin's projections, Al's p orbital along the axis of Vzz holds 0.99 electrons, and the two across it 0.98 each on average. These counts move charge from anions to cations, so they compare only between sites with like neighbours, and to about 0.03 electron. In our tests an imbalance of under 0.2 electron followed the gradient poorly.", "At Ti1, Ti2, Ti3 and Mo, a coarser mesh of k-points may change the gradient by up to a quarter, or by 0.04 × 10²¹ V/m² where it is small.", "At Ti2 the asymmetry comes out as 0.00, and 49Ti's coupling and highest NQR line as 0.097 and 0.021 MHz. Only Vzz is given as a value, and it shows only that the gradient is near zero, since in a metal so small a one may be mostly the k-mesh's noise.", "At Al the asymmetry comes out as 0.00, with Vzz along c (towards a neighbouring Ti), and 27Al's coupling and highest NQR line as 0.061 and 0.018 MHz. Only Vzz is given as a value, and it shows only that the gradient is near zero, since in a metal so small a one may be mostly the k-mesh's noise."]}, "run_times": {"this_property": ["r²SCAN single point with electric field gradients, 2 runs (16 atoms, spin-polarised): 37 s (432 k-points) and 77 s (784 k-points) on 16 vCPUs (Intel Xeon).", "r²SCAN single point (16 atoms, 432 k-points, spin-polarised): 51 s on 16 vCPUs (Intel Xeon).", "Together these used 44 vCPU-minutes."]}}